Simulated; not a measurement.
{"formula": "SnH5C2PO3", "space_group": "Cc", "property": "electric field gradients and quadrupole couplings", "method": {"name": "r²SCAN+rVV10", "program": "dft", "known_error": "In our tests on 74 crystals, 83 quadrupole couplings of various elements lay typically 10% from the measured ones, and within 25% four times in five, though small ones can be far off."}, "notes": ["The gradients are for atoms at rest. Vzz is the tensor's principal value of largest size. A coupling is the size of eQVzz/h, for the isotope's tabulated quadrupole moment Q (Stone, IAEA, INDC(NDS)-0833, 2021). A site's number counts its element's sites in the structure's order.", "Spin–orbit coupling is left out, which can move the gradients at and beside Sn. In our tests it moved some heavy elements' by next to nothing, and Bi's in Bi₂Se₃ by over half.", "Our tests had no ²H. Where water or a CH₃, NH₃ or NH₄ group turns, a measured coupling is an average, and can be far smaller.", "The remaining notes are on the crystal's structure and ground state.", "The gap in r²SCAN+rVV10 is typically 20 to 30% too narrow, by our tests."], "values": {"sites": {"Sn": {"Vzz_1e21_V_per_m2": -25.6, "asymmetry": 0.19}, "H1": {"Vzz_1e21_V_per_m2": 2.81, "asymmetry": 0.04, "isotope": "2H", "quadrupole_coupling_size_MHz": 0.194, "highest_NQR_line_MHz": 0.147}, "H2": {"Vzz_1e21_V_per_m2": 2.71, "asymmetry": 0.03, "isotope": "2H", "quadrupole_coupling_size_MHz": 0.187, "highest_NQR_line_MHz": 0.142}, "H3": {"Vzz_1e21_V_per_m2": 2.76, "asymmetry": 0.03, "isotope": "2H", "quadrupole_coupling_size_MHz": 0.19, "highest_NQR_line_MHz": 0.144}, "H4": {"Vzz_1e21_V_per_m2": 2.76, "asymmetry": 0.03, "isotope": "2H", "quadrupole_coupling_size_MHz": 0.191, "highest_NQR_line_MHz": 0.144}, "H5": {"Vzz_1e21_V_per_m2": 2.73, "asymmetry": 0.02, "isotope": "2H", "quadrupole_coupling_size_MHz": 0.189, "highest_NQR_line_MHz": 0.143}, "C1": {"Vzz_1e21_V_per_m2": 0.39, "asymmetry": 0.56}, "C2": {"Vzz_1e21_V_per_m2": 1.04, "asymmetry": 0.2}, "P": {"Vzz_1e21_V_per_m2": -3.11, "asymmetry": 0.21}, "O1": {"Vzz_1e21_V_per_m2": 8.5, "asymmetry": 0.63, "Vzz_axis": "at 13° to its shortest bond (to P)", "isotope": "17O", "quadrupole_coupling_size_MHz": 5.26, "highest_NQR_line_MHz": 1.48}, "O2": {"Vzz_1e21_V_per_m2": 9.7, "asymmetry": 0.45, "Vzz_axis": "at 12° to its shortest bond (to P)", "isotope": "17O", "quadrupole_coupling_size_MHz": 6.0, "highest_NQR_line_MHz": 1.74}, "O3": {"Vzz_1e21_V_per_m2": 9.0, "asymmetry": 0.28, "Vzz_axis": "towards a neighbouring P", "isotope": "17O", "quadrupole_coupling_size_MHz": 5.57, "highest_NQR_line_MHz": 1.65}}}, "structure": {"cell": {"a": 4.597, "b": 18.291, "c": 6.396, "beta": 99.19}, "sites": [["Sn", "4a", 0, 0.0707, 0], ["H", "4a", 0.0702, 0.2632, 0.188], ["H", "4a", 0.1562, 0.3739, 0.8399], ["H", "4a", 0.2418, 0.2433, 0.9662], ["H", "4a", 0.3222, 0.1696, 0.366], ["H", "4a", 0.411, 0.3044, 0.1615], ["C", "4a", 0.0313, 0.3497, 0.9548], ["C", "4a", 0.1988, 0.2866, 0.0749], ["P", "4a", 0.4401, 0.0774, 0.621], ["O", "4a", 0.2245, 0.4647, 0.2136], ["O", "4a", 0.231, 0.0273, 0.4747], ["O", "4a", 0.3017, 0.1122, 0.7995]], "relaxed_in": "r²SCAN+rVV10", "starting_structure": "a measured one from the Crystallography Open Database"}, "ground_state": {"method": "r²SCAN+rVV10", "program": "dft", "energy_above_hull_meV_per_atom": 17, "magnetic_order": "none"}, "notes_on_the_results": {"notes": ["By Löwdin's projections, O1's p orbital along the axis of Vzz holds 1.53 electrons, and the two across it 1.77 each on average; O2's p orbital along the axis of Vzz holds 1.52 electrons, and the two across it 1.79 each on average; O3's p orbital along the axis of Vzz holds 1.53 electrons, and the two across it 1.79 each on average. These counts move charge from anions to cations, so they compare only between sites with like neighbours, and to about 0.03 electron. In our tests such counts followed large changes of a gradient, but not always those of about 10%."]}, "run_times": {"this_property": ["r²SCAN+rVV10 single point with electric field gradients (24 atoms, 162 k-points): 14 s on 16 vCPUs (AMD EPYC).", "r²SCAN+rVV10 single point (24 atoms, 162 k-points): 19 s on 16 vCPUs (AMD EPYC).", "Together these used 8.8 vCPU-minutes."]}}